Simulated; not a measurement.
{"conductor": "MoP (WC type)", "boundary": "(41-53) twin boundary", "disorientation_deg": 63, "series": ["The resistance of grain boundaries in MoP (WC type): twins by 180° about the boundary's normal", "The resistance of the (41-53) twin boundary in WC type conductors"], "method": "Landauer transmission at zero bias between two semi-infinite perfect crystals, from plane-wave PAW DFT in our DFT code, in r²SCAN, PBEsol and LAK (the meta-GGA of Lebeda, Aschebrock and Kümmel), all on one structure. The junction's potential comes from a slab of 186 atoms, with about 15 Å or more of each crystal, k-points that span 57 Å or more, Fermi–Dirac occupations at 300 K and no search for lower electronic states. Each crystal's potential comes from a bulk run of its own. The plane waves fade out smoothly around 450 eV in r²SCAN, 300 eV in PBEsol and 570 eV in LAK. The conductance per area, G, is averaged over the electrons' energies at 300 K, with the atoms at rest, and is summed over 391 inequivalent k-points in r²SCAN, which the program refined. With G₁ and G₂ the perfect crystals' ballistic conductances, the specific resistance is 1/G − (1/G₁ + 1/G₂)/2, a formula that takes the arriving electrons' directions to be randomised. 1 fΩ m² is 10⁻¹⁵ Ω m². In r²SCAN, PBEsol and LAK we left out the program's second self-consistent run, at 300 K and on refined k-points.", "structure_found_by": "The clean boundary is flat, ordered and at 0 K. 1,162 trials on interatomic potentials, ranked by the learned potential PET-MAD, proposed its forms, at the crystal's own composition. r²SCAN relaxed the best in a periodic bicrystal, whose boundaries are about 14 Å apart, and this is the lowest that ended soundly, or the simplest that ties with it. It was then set between two perfect crystals at r²SCAN's lattice, which were held at the offset of that bicrystal's grains, and r²SCAN relaxed the 19 Å between them again, in a slab with about 7 Å or more of each.", "tests": "On 15 ordered grain boundaries in 11 conductors, 25 Å of each crystal in the slab changed the resistance by at most 0.5%. Relaxing a region about 10 Å thicker around each of those boundaries changed its resistance by at most 2%. As a second code, SIESTA with TBtrans repeated 200 of our smaller ordered boundaries in PBEsol, on the same structures and by the same formula. Of those, 95 had a guest, and 183 were drawn at random. It gave no result on 2 more. Our DFT code's whole resistance differed from SIESTA's by a median 1.3%, and by at most 20%.", "lab_check": "We found no usable measurement of the resistance of a boundary or fault in such a compound. On elemental metals' clean boundaries this method missed its lab check, as in earlier studies, since real polycrystals resisted up to several times as much.", "results": {"r²SCAN": {"specific_resistance_fOhm_m2": 2.37, "conductance_per_fOhm_m2": 0.256, "perfect_crystal's_ballistic_conductance_per_fOhm_m2": 0.653, "percent_of_channels_reflected": 60.8, "program's_estimate_of_the_k_sum's_error_in_the_conductance_percent": 0.8}, "PBEsol": {"specific_resistance_fOhm_m2": 2.19, "conductance_per_fOhm_m2": 0.2714, "perfect_crystal's_ballistic_conductance_per_fOhm_m2": 0.67, "percent_of_channels_reflected": 59.5, "program's_estimate_of_the_k_sum's_error_in_the_conductance_percent": 0.8}, "LAK": {"specific_resistance_fOhm_m2": 2.55, "conductance_per_fOhm_m2": 0.2426, "perfect_crystal's_ballistic_conductance_per_fOhm_m2": 0.637, "percent_of_channels_reflected": 61.9, "program's_estimate_of_the_k_sum's_error_in_the_conductance_percent": 0.8}}, "range_across_methods_as_percent_of_their_mean": 15.2, "resistivity_that_one_such_boundary_across_a_line_every_10_nm_would_add_uOhm_cm": {"r²SCAN": 23.7, "PBEsol": 21.9, "LAK": 25.5}, "copper_calculated_likewise": {"boundary": "Σ5 (210)[001] symmetric tilt boundary", "specific_resistance_fOhm_m2": {"r²SCAN": 0.142, "PBEsol": 0.14, "LAK": 0.146}, "this_boundary's_over_that": {"r²SCAN": 17, "PBEsol": 16, "LAK": 17}}, "the_boundary": {"about": "In r²SCAN, for the clean boundary in the periodic bicrystal. A bond joins unlike atoms within 3.07 Å. An atom is disturbed if its neighbours lie, as a root mean square, over a tenth of the shortest bond from their places in either grain.", "lattice_constants_A": [3.235, 3.235, 3.181], "energy_J_m2": 1.928, "excess_volume_A3_per_A2": 0.31, "repeat's_area_A2": 54.4, "the_boundary's_plane_is": "no mirror or glide plane", "disturbed_atoms_per_nm2": 34.9, "net_bonds_missing_per_nm2": 9.2, "shortest_distances_A": {"bicrystal": {"Mo–Mo": 2.82, "Mo–P": 2.36, "P–P": 2.22}, "bulk": {"Mo–Mo": 3.18, "Mo–P": 2.45, "P–P": 3.18}}}, "its_electrons": {"method": "r²SCAN", "percent_reflected_at_0.15_eV_below_the_Fermi_level_at_it_and_0.15_eV_above": [63, 61, 58], "least_and_most_Bader_charge_e": {"between_the_crystals": {"Mo": [0.68, 0.83], "P": [-0.87, -0.62]}, "in_the_lower_crystal": {"Mo": 0.81, "P": -0.81}}}, "structure": {"repeat_in_the_plane_A": [[6.4437, 0.0, 0.0], [0.7048, 8.4491, 0.0]], "lower_crystal": {"fills_the_heights_below_A": 3.892, "vectors_A": [[6.4437, 0.0, 0.0], [0.7048, 8.4491, 0.0], [-2.4365, 2.0615, 0.5297]], "atoms_A": [["Mo", 3.295, 1.343, 6.673], ["P", 1.697, 1.518, 8.526]]}, "atoms_between_A": [["Mo", 4.0, 7.937, 4.026], ["P", 3.268, 1.926, 4.287], ["Mo", 0.857, 1.55, 4.557], ["P", 0.835, 3.991, 4.82], ["Mo", 4.867, 3.61, 5.084], ["P", 4.84, 6.05, 5.343], ["Mo", 2.432, 5.674, 5.618], ["P", 2.399, 8.111, 5.878], ["Mo", 6.437, 7.732, 6.142], ["P", 5.702, 1.725, 6.416], ["Mo", 3.289, 1.344, 6.671], ["P", 3.272, 3.778, 6.939], ["Mo", 0.864, 3.409, 7.209], ["P", 0.837, 5.844, 7.477], ["Mo", 4.874, 5.455, 7.715], ["P", 4.841, 7.911, 7.991], ["Mo", 2.425, 7.536, 8.257], ["P", 1.691, 1.526, 8.539], ["Mo", 5.73, 1.158, 8.801], ["P", 5.715, 3.584, 9.079], ["Mo", 3.287, 3.204, 9.324], ["P", 3.269, 5.633, 9.526], ["Mo", 0.874, 5.25, 9.855], ["P", 0.818, 7.702, 10.101], ["Mo", 4.863, 7.318, 10.336], ["P", 4.123, 1.329, 10.662], ["Mo", 1.703, 0.917, 10.903], ["P", 1.73, 3.352, 11.272], ["Mo", 5.787, 2.999, 11.499], ["P", 5.735, 5.414, 11.78], ["Mo", 3.359, 5.012, 11.868], ["P", 3.224, 7.448, 12.152], ["Mo", 0.781, 7.126, 12.456], ["P", 6.472, 1.022, 12.849], ["Mo", 4.13, 0.613, 12.94], ["P", 4.591, 3.632, 13.579], ["P", 2.284, 5.9, 13.804], ["Mo", 4.682, 6.42, 13.987], ["Mo", 0.496, 4.436, 14.361], ["P", 0.815, 2.069, 14.646], ["Mo", 3.163, 2.293, 15.002], ["P", 3.879, 8.368, 15.182], ["Mo", 5.595, 0.295, 15.434], ["P", 6.291, 6.309, 15.752], ["Mo", 2.272, 6.657, 16.061], ["P", 2.299, 4.227, 16.21], ["Mo", 4.708, 4.659, 16.515], ["P", 4.755, 2.193, 16.785], ["Mo", 0.7, 2.584, 17.037], ["P", 0.756, 0.151, 17.304], ["Mo", 3.17, 0.501, 17.584], ["P", 3.898, 6.504, 17.867], ["Mo", 6.301, 6.919, 18.105], ["P", 6.294, 4.471, 18.36], ["Mo", 2.272, 4.842, 18.626], ["P", 2.312, 2.409, 18.896], ["Mo", 4.717, 2.776, 19.171], ["P", 4.75, 0.346, 19.438], ["Mo", 0.719, 0.726, 19.689], ["P", 1.447, 6.733, 19.961], ["Mo", 3.856, 7.101, 20.232], ["P", 3.87, 4.664, 20.485], ["Mo", 6.286, 5.047, 20.751], ["P", 6.32, 2.608, 21.019], ["Mo", 2.283, 2.983, 21.286], ["P", 2.309, 0.543, 21.548], ["Mo", 4.721, 0.919, 21.816], ["P", 5.45, 6.927, 22.08], ["Mo", 1.416, 7.307, 22.347], ["P", 1.443, 4.869, 22.61], ["Mo", 3.851, 5.245, 22.876], ["P", 3.881, 2.805, 23.14]], "upper_crystal": {"fills_the_heights_above_A": 23.27, "vectors_A": [[-6.4437, 0.0, 0.0], [-0.7048, -8.4491, 0.0], [2.4365, -2.0615, 0.5297]], "atoms_A": [["Mo", 3.854, 7.106, 20.225], ["P", 5.451, 6.932, 22.078]]}}, "run_times": ["r²SCAN relaxation between two leads, in our DFT code (124 atoms): 16 s on one H100.", "r²SCAN transmission in our DFT code (186 atoms): 173 s on one H100.", "PBEsol transmission in our DFT code (186 atoms): 165 s on one H100.", "LAK transmission in our DFT code (186 atoms): 216 s on one H100."]}